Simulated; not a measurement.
{"formula": "PdGa5", "space_group": "I4/mcm", "property": "surface energy and work function", "of": {"face": "(1 0 1)", "terminations": ["Ga, with Pd at 0.19 Å beneath it as cut", "3 Ga, with Ga at 1.16 Å beneath it as cut"]}, "method": {"name": "r²SCAN on a slab", "program": "dft", "known_error": "In our r²SCAN tests, work functions were 0.2 eV too low on average and up to 0.7 (37 faces of 16 crystals), and five elements' mean surface energies within 21% of measurement; compounds' are untested."}, "notes": ["The surface stress is rough: in our test on one face of a metal, it went from 0.8 to 1.9 N/m with the mesh and the thickness.", "The cut breaks 23.7 Ga–Ga (2.64 to 2.90 Å) and 13.1 Pd–Ga (2.48 to 2.70 Å) bonds per nm², for the two new faces together.", "The slab's two sides differ, so its energy and stress are their means, and any pair of numbers is in the order of the terminations.", "The slab is bare and stoichiometric. A learned potential (PET-OMat) chose its cut and starting positions, from which r²SCAN relaxed it, with its middle held. A reconstruction may have been missed, and no other thickness was tried."], "structure": {"cell": {"a": 6.434, "c": 9.916}, "sites": [["Pd", "4a", 0, 0, 0.25], ["Ga", "4c", 0, 0, 0], ["Ga", "16l", 0.1453, 0.6453, 0.1395]], "relaxed_in": "r²SCAN", "starting_structure": "a measured one from the Crystallography Open Database", "slab": {"atoms": 24, "thickness_A": 10.8, "surface_cell": {"a": 6.43, "b": 6.73, "gamma": 118.6}}}, "values": {"mean_surface_energy_J_per_m2": 0.82, "work_function_eV": [4.27, 4.24], "mean_tensile_surface_stress_averaged_over_directions_N_per_m": 0.6, "outer_atoms_move_out_from_slab_middle_A": [{"Ga": -0.51}, {"Ga": {"least": -0.24, "greatest": 0.09}}]}, "ground_state": {"method": "r²SCAN", "program": "dft", "energy_above_hull_meV_per_atom": 12, "magnetic_order": "none"}, "notes_on_the_results": {"notes": ["Another cut of this face gives 0.8 J/m²."]}, "run_times": {"this_property": ["The learned potential PET-OMat, first guess at the structure, which DFT may not use (12 atoms): 8 s on 4 vCPUs (AMD EPYC).", "The learned potential PET-OMat, screening and relaxations of candidate slabs, 3 runs (at most 112 atoms): from 80 s (1 face) to 4.0 min (13 faces) on 16 vCPUs, summing to 6.7 min.", "r²SCAN relaxation in a fixed cell, 6 runs (cell with vacuum): from 34 s (36 atoms, 36 k-points, 5 steps) to 3.8 min (72 atoms, 18 k-points, 8 steps) on 16 vCPUs (AMD EPYC), summing to 11 min.", "r²SCAN single point, 11 runs: from 28 s (12 atoms, 1,134 k-points) to 3.0 min (72 atoms, 45 k-points, cell with vacuum) on 16 vCPUs (AMD EPYC), summing to 13 min.", "Together these used 8.2 vCPU-hours.", "These runs were for 6 cuts of its faces together."]}}